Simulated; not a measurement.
{"formula": "SrLaAgS3", "space_group": "Pnma", "property": "orbital make-up of the electronic states", "method": {"name": "r²SCAN, with Löwdin's projections of the states", "program": "our DFT code", "known_error": "In our tests on 61 crystals, our DFT code and VASP agreed within 0.05 eV on a centre and 1 point on a share nine times in ten, but another choice of orbitals often changes a share by 10 to 60% of itself, and typically moves a centre by 0.1 eV, or by 0.3 for an early metal's d and 0.7 for a metal's p."}, "notes": ["Our DFT code projects the states on free atoms' orbitals, made orthogonal by Löwdin's method, and our own script averages over energy, so counts and shares are approximate.", "A shell's centre is the mean energy of the middle 80% of its filled states, over all its element's atoms, and its marks are the means around their 10% and 90% points. Its count includes its share of the bonds, so a formally empty shell has one too.", "Energies are from the valence-band top, and states are counted down to −12 eV, or −17 for La 5d and S 3p. A shell may have gaps between its marks, so its centre is a mean and needn't be a level. Weight in a distant band can pull a mark far out, and the centre too.", "The shares of the highest filled and the lowest empty state are means over any states that are degenerate with them. Those within 0.3 eV can differ, since a flatter band nearby can outweigh that state.", "The rest of the states lies in shells that aren't named, such as most elements' outer s, or in no orbital, as between the atoms. Most metals' empty p shells aren't projected on, so their neighbours' counts and shares take in part of that weight.", "The empty d shell of Sr is projected on for the shares, and not for the counts.", "The d shells of Sr and La are wide enough to take in part of the neighbours' states, so their weight in the filled states can be too high.", "The f shell of La is empty in the free atom, so its count is mixed in from other states, and its weight in the filled states depends much on the projection.", "r²SCAN puts the empty f levels of La too low, so their share of the lowest empty states can be too high.", "The remaining notes are on the crystal's structure and ground state.", "r²SCAN puts Cu's and Ag's filled d levels too high, so such a compound's gap is typically 0.6 to 1.1 eV too narrow, and can close."], "structure": {"cell": {"a": 11.427, "b": 4.259, "c": 11.86}, "sites": [["Ag", "4c", 0.2463, 0.25, 0.2164], ["Sr", "4c", 0.3219, 0.25, 0.4969], ["La", "4c", 0.4902, 0.25, 0.8165], ["S", "4c", 0.0428, 0.25, 0.1404], ["S", "4c", 0.2211, 0.25, 0.822], ["S", "4c", 0.3954, 0.25, 0.0588]], "relaxed_in": "r²SCAN", "starting_structure": "a calculated one from the Open Quantum Materials Database"}, "values": {"filled_shells": {"Ag 4d": {"electrons_per_atom": 9.8, "centre_eV": -3.8, "lower_mark_eV": -4.7, "upper_mark_eV": -1.3}, "La 5d": {"electrons_per_atom": 1.7, "centre_eV": null, "lower_mark_eV": null, "upper_mark_eV": -1.2}, "La 4f": {"electrons_per_atom": 0.2, "centre_eV": -1.45, "lower_mark_eV": -3.7, "upper_mark_eV": -0.5}, "S 3p": {"electrons_per_atom": 5.0, "centre_eV": -2.3, "lower_mark_eV": -4.4, "upper_mark_eV": -0.7}}, "shares_within_0.3_eV_of_the_valence_band_top_percent": {"S 3p": 72, "Ag 4d": 17, "La 4f": 3, "Sr 4d": 3, "La 5d": 3, "the rest": 3}, "shares_within_0.3_eV_of_the_conduction_band_bottom_percent": {"La 5d": 53, "Sr 4d": 20, "La 4f": 10, "S 3p": 8, "Ag 4d": 2, "the rest": 7}, "shares_of_the_highest_filled_state_percent": {"S 3p": 77, "Ag 4d": 15, "Sr 4d": 2, "La 4f": 2, "La 5d": 1, "the rest": 3}, "shares_of_the_lowest_empty_state_percent": {"La 5d": 52, "Sr 4d": 27, "S 3p": 7, "La 4f": 5, "Ag 4d": 3, "the rest": 6}}, "ground_state": {"method": "r²SCAN", "program": "our DFT code", "energy_above_hull_meV_per_atom": 34, "magnetic_order": "none"}, "notes_on_the_results": {"notes": ["Part of La 5d lies far down, among the s bands, which pull its lower mark down to −11.5 eV, and can pull its centre too, which comes out at −3.52 eV, so neither is given as a value."]}, "run_times": {"this_property": ["Our DFT code, r²SCAN single point with density of states, 2 runs (24 atoms, 54 k-points, 325-point k-mesh for the density of states): 40 to 80 s each on 16 vCPUs.", "Of these, the runs added for the analysis of the shells (methods run: r²SCAN) used 11 vCPU-minutes.", "Of these, the runs added for the analysis of the band edges (methods run: r²SCAN) used 21 vCPU-minutes.", "A calculation may also rest on runs that weren't added for it."]}}